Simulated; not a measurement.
{"formula": "C6H4CaN2O5", "space_group": "P2_1/c", "property": "spin–orbit splittings at the band edges", "method": {"name": "r²SCAN with spin–orbit coupling", "program": "dft", "known_error": "In our tests on 11 semiconductors with no atom heavier than tellurium, r²SCAN's split-off energies were typically 5% under the measured ones (in Carrier and Wei, arXiv:cond-mat/0403409), while its gaps are usually too narrow, and its spin splittings have had only one test against measurement (Sakano et al., arXiv:1205.3005)."}, "notes": ["The bands, and so the gap, were made self-consistent with spin–orbit coupling, with no atom moved.", "The crystal has an inversion, which with time reversal keeps every level twofold, so no band's spins are split.", "Coordinates of k are in the reciprocal axes of the conventional cell.", "The remaining notes are on the crystal's structure and ground state.", "The gap in r²SCAN+rVV10 is typically 20 to 30% too narrow, by our tests."], "structure": {"cell": {"a": 6.744, "b": 12.01, "c": 10.282, "beta": 113.39}, "sites": [["Ca", "4e", 0.1394, 0.0847, 0.4028], ["C", "4e", 0.0654, 0.6866, 0.7729], ["C", "4e", 0.1602, 0.73, 0.3923], ["C", "4e", 0.2037, 0.5456, 0.456], ["C", "4e", 0.2992, 0.7408, 0.0303], ["C", "4e", 0.349, 0.5748, 0.591], ["C", "4e", 0.351, 0.6228, 0.0843], ["O", "4e", 0.0573, 0.2251, 0.8454], ["O", "4e", 0.1222, 0.5873, 0.7986], ["O", "4e", 0.1976, 0.5621, 0.0836], ["O", "4e", 0.2966, 0.1992, 0.6045], ["O", "4e", 0.4556, 0.0945, 0.3675], ["N", "4e", 0.1132, 0.6231, 0.3575], ["N", "4e", 0.3966, 0.6809, 0.6268], ["H", "4e", 0.1594, 0.0403, 0.9248], ["H", "4e", 0.2632, 0.2251, 0.0727], ["H", "4e", 0.406, 0.2, 0.7035], ["H", "4e", 0.4261, 0.5132, 0.6729]], "relaxed_in": "r²SCAN+rVV10", "starting_structure": "a measured one from the Crystallography Open Database"}, "values": {"r²SCAN_gap_without_the_coupling_eV": 2.94, "r²SCAN_gap_with_the_coupling_eV": 2.94, "valence_top_at": "zone-boundary point k = (0.5, 0, 0)", "conduction_bottom_at": "zone-boundary point k = (0.5, 0, 0)", "valence_spin_splitting_meV": 0, "valence_spin_splitting_coefficient_α_eV_Å": 0, "conduction_spin_splitting_meV": 0, "conduction_spin_splitting_coefficient_α_eV_Å": 0}, "ground_state": {"method": "r²SCAN+rVV10", "program": "dft", "energy_above_hull_meV_per_atom": 193, "magnetic_order": "none"}, "notes_on_the_results": {"notes": ["Without the coupling, neither edge is a threefold level that lies clear of the other bands, so no split-off energy is given."]}, "run_times": {"this_property": ["r²SCAN single point, 2 runs (72 atoms): 10 s (12 k-points) and 18 s (48 k-points) on 16 vCPUs (AMD EPYC).", "r²SCAN single point with band energies, 3 runs (72 atoms, 12 k-points): from 13 s (bands at 19 k-points) to 29 s (bands at 48 k-points) on 16 vCPUs (AMD EPYC), summing to 61 s.", "r²SCAN+SOC single point with band energies (72 atoms, 12 k-points, with a search for the band edges over many further k-points): 35 s on 16 vCPUs (AMD EPYC).", "Together these used 33 vCPU-minutes."]}}